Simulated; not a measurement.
{"formula": "Co2MnGe0.25Sn0.75", "space_group": "Fm-3m", "property": "random alloy", "of": {"alloy": "Co2MnGe1-xSnx", "x": 0.75}, "method": {"name": "r²SCAN on a special quasirandom cell of 64 atoms, at 0 K and without the entropy of mixing", "program": "The DFT code, and icet 4.0 for the arrangement", "known_error": "We have no test on such alloys, and in our tests on eight alloys of two metals, the mixing energy missed the measured or fitted one by 17 meV per atom on average, and by 48 in Cu–Au."}, "notes": ["In our tests on metals, r²SCAN made strong magnets' moments 14% too large on average, and gave moments to many that have no magnetic order, which can also shift a mixing energy.", "The cell holds only 4 Ge atoms, so it is a rough stand-in for a random alloy.", "The distances are means over each shared site's 8 nearest atoms.", "r²SCAN puts the magnetic metals Cr, Fe and Co too low in energy beside many of their compounds, so one that has been made can seem unstable, most of all where that element is among its competing phases. In our tests, the formation energies of CoSb, Co₂P, Zr₂Co, HfCo₂, FeGe, FeSi and Cr₃Si lay about 0.1 to 0.2 eV per atom above measured ones, but those of Pt's alloys with Cr or Fe (CrPt₃, FePt, FePt₃ and Fe₃Pt) lay about as far below. r²SCAN puts grey tin, the reference for Sn, about 0.1 eV per atom too far below white tin, the metal (against the real difference in Mehl et al., arXiv:2010.07168). So a metal's formation energy can be about 0.1 eV too high for each Sn atom, as our fit to measured intermetallics also finds, with a wide scatter. That changes its energy above the hull only where elemental Sn is a competing phase."], "structure": {"cell": {"a": 5.886}, "sites": [["Co", "8c", 0.25, 0.25, 0.25], ["Mn", "4a", 0, 0, 0], [{"Ge": 0.25, "Sn": 0.75}, "4b", 0.5, 0.5, 0.5]], "relaxed_in": "r²SCAN", "starting_structure": "one between the relaxed Co2MnGe and Co2MnSn, both begun in the structure of Co2MnGe, which is a calculated one from the Materials Project"}, "values": {"mixing_energy_meV_per_atom": 9.5, "interaction_parameter_eV_per_shared_site": 0.203, "formation_energy_eV_per_atom": -0.157, "net_spin_moment_μB_per_atom": 1.28, "mean_sizes_of_spin_moments_in_atomic_spheres_μB": {"Co": 1.05, "Mn": 3.33, "Sn": 0.05}, "density_g_per_cm3": 9.12, "volume_Å3_per_atom": 12.74, "volume_above_vegards_law_percent": 0.1, "mean_nearest_neighbour_distances_Å": {"Co–Ge": 2.48, "Co–Sn": 2.57}}, "ground_state": {"method": "r²SCAN", "program": "dft", "energy_above_hull_meV_per_atom": 10}, "notes_on_the_results": {"notes": ["The mixing energy takes the end members on the cell's own k-points, and would be 9.3 meV per atom with them on their usual meshes. In our tests on small cells of metals, the k-points left errors of up to 4 meV per atom in the mixing energy.", "The cell's spins were started in the ferromagnetic order that was found for Co2MnSn, but any on Ge as they lie in Co2MnGe. No other start was tried, so a lower state may exist, and a real alloy's spins may be disordered. The mixing energy is taken from each end member's own lowest state, which for Co2MnGe is ferromagnetic.", "The structure is the supercell's average, in Co2MnGe's symmetry, and the atoms lie up to 0.10 Å from its sites. A learned potential took the relaxation's first steps, and DFT finished it.", "The formation energy is relative to ferromagnetic fcc Co (lower in r²SCAN than its usual form), antiferromagnetic δ-Mn (lower in r²SCAN than its usual form), grey Sn and diamond Ge."]}, "run_times": {"this_property": ["r²SCAN single point, 7 runs (spin-polarised): from 5 s (4 atoms, 6×6×6 k-mesh) to 22 s (8 atoms, 512 k-points, light settings) on 4 vCPUs, summing to 79 s.", "r²SCAN relaxation, 2 runs (spin-polarised): 7 s (4 atoms, 9×9×9 k-mesh, 5 steps) and 19 s (8 atoms, 392 k-points, 8 steps) on 4 vCPUs (AMD EPYC).", "r²SCAN relaxation, 2 runs (spin-polarised): 7 s (8 atoms, 500 k-points, 5 steps) and 8 s (4 atoms, 17×17×17 k-mesh, 4 steps) on 16 vCPUs (AMD EPYC).", "r²SCAN single point, 3 runs (spin-polarised, light settings): from 15 s (4 atoms, 1,024 k-points) to 3.6 min (8 atoms, 512 k-points) on 4 vCPUs (Intel Xeon), summing to 4.5 min.", "r²SCAN single point with band energies (4 atoms, 17×17×17 k-mesh, bands at 145 k-points, spin-polarised): 3 s on one H100 GPU.", "r²SCAN single point with band energies (4 atoms, 17×17×17 k-mesh, bands at 5 k-points, spin-polarised): 8 s on 4 vCPUs (AMD EPYC 9R45).", "The learned potential PET-OMat, first guess at the structure, which DFT may not use (4 atoms): 10 s on 4 vCPUs (AMD EPYC).", "r²SCAN single point, 11 runs (spin-polarised): from 5 s (4 atoms, 6×6×6 k-mesh) to 19 s (8 atoms, 864 k-points) on 4 vCPUs (AMD EPYC), summing to 2.0 min.", "r²SCAN single point, 3 runs (spin-polarised): from 13 s (16 atoms, 256 k-points, light settings) to 9.7 min (64 atoms, 5×5×5 k-mesh) on 16 vCPUs (AMD EPYC), summing to 10 min.", "r²SCAN relaxation (4 atoms, 9×9×9 k-mesh, spin-polarised, 4 steps): 9 s on 4 vCPUs (AMD EPYC).", "r²SCAN relaxation, 5 runs (spin-polarised): from 9 s (4 atoms, 16×16×16 k-mesh, 4 steps) to 8.8 min (64 atoms, 4×4×4 k-mesh, 3 steps) on 16 vCPUs (AMD EPYC), summing to 9.9 min.", "r²SCAN single point with band energies (4 atoms, 16×16×16 k-mesh, bands at 145 k-points, spin-polarised): 18 s on 4 vCPUs (AMD EPYC).", "The learned potential PET-OMat, relaxations of the shaken end members, with the choice of their supercell (64 atoms): 24 s on 4 vCPUs (AMD EPYC).", "icet and the learned potential PET-OMat, search for a special quasirandom structure, and its relaxation to start DFT from (64 atoms): 27 s on 4 vCPUs (AMD EPYC).", "Together these used 6.1 vCPU-hours and 3 s of an H100.", "Its runs, timed or not, include those on its pure end members."]}}